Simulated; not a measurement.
{"step": "SiIOCH(CH2N(CH3)2)(CH3)* → dmap* + SiI*", "abbreviations": {"dmap": "1-dimethylamino-2-propoxide, C5H12NO"}, "face": "NiSi(111)", "about": "Part of a network of reactions for the thermal atomic layer deposition of NiSi on itself. The slab was cut from the crystal at rev-vdW-DF2's lattice (a = 5.156, b = 3.364, c = 5.600 Å), and is 8.2 Å thick, with its lowest 57% of atoms held and Ni and Si outermost. In rev-vdW-DF2 it had the lowest surface energy, by only 1 to 3%, of 39 endings of 9 low-index faces that aren't polar, each in its smallest cell, at chemical potentials midway between those of the film's equilibria with its two neighbouring solids. In rev-vdW-DF2's tests of this slab with Cl, CO and an adatom, a finer k-mesh than the energies' moved an energy of adsorption by up to 0.01 eV (0.8%), a wider cell (where the site was the same) by 0.009 eV (0.7%), and more held layers by 0.03 eV (2.3%), where the percentages are of those energies' mean size.", "method": "Plane-wave PAW DFT in our DFT code. rev-vdW-DF2 made the structures and vibrations, from starts that learned potentials proposed, and r²SCAN+rVV10, optB88-vdW and RPBE are single points on those structures. optB88-vdW is close kin to rev-vdW-DF2, so their agreement shows little, and RPBE has no dispersion, so it binds large fragments too weakly. A star marks what is adsorbed. Each fragment is alone in its cell on a clean face, where a film that grows is crowded and rough. Energies are electronic, with no zero-point energy unless they say so. The slab is Ni42Si48, with its lowest 51 atoms held, in a cell of 1.16 nm² by 25 Å, with a dipole correction. Its k-mesh is 2×2 shifted for structures and 3×3 shifted for energies, which are extrapolated from a Gaussian smearing of 0.2 eV. Each energy had a search for lower electronic states. rev-vdW-DF2's also tested for a magnet, and the other methods have spin only where it found one. Wavenumbers are with the slab held still, so by the reduced mass the stretch of a bond to one of its atoms is too low, by up to about half where that atom is much the lighter. Reactants and products are each at their lowest found, and apart, from runs that aren't among those timed here. Atoms count as bonded within 1.22 times the sum of their covalent radii plus 0.1 Å, and hollows of different stacking aren't told apart.", "search": "The learned potential PET-MAD began 18 scans and 40 guesses with the bonds half made, and refined the lowest, which it also tried at 24 other places. Another learned potential climbed from 32 copies of the lowest tops. DFT tried 3 of the lowest paths, and a lower one may exist. Moves between sites and conformers are taken to be faster than the step. One calculator jumped between all these structures, which is the likely cause of any warning on its trajectory's energy.", "known_errors": ["Against 15 barriers of small molecules on Ru, Rh, Ir and NiAl, derived from measurements (three are those of functionals that match molecular beams, one of them RPBE), the mean absolute error was 0.41 eV (46% of the mean size) in rev-vdW-DF2, 0.50 (55%) in r²SCAN+rVV10, 0.35 (39%) in optB88-vdW and 0.16 (18%) in RPBE. On average rev-vdW-DF2 put the 7 from the gas 0.56 eV (77%) too low, the 5 splittings on the surface 0.29 eV (31%) too low and the 3 recombinations 0.28 eV (22%) too high. In rev-vdW-DF2, 29 differences between them of over 0.2 eV (0.87 on average) were 58% off, and 86% had the right sign. So rev-vdW-DF2 missed our pass mark (0.2 eV and 25%, with differences under 50% off and 85% right in sign). RPBE met it. Trends between faces are barely tested. No measured case had a halogen, a precursor or a large ligand, or was on Mo or a silicide.", "A random 162 steps were searched again on PET-MAD alone, about three times as hard and from another seed. In rev-vdW-DF2 its top was over 0.1 eV lower (about 14% of a typical barrier) in 24, and that much higher in 11. Only 10 of the lower ones were converged saddles that lead to the products, and those were at most 0.5 eV lower.", "As a test of the program alone, VASP made r²SCAN+rVV10 single points on the same structures for 1099 steps of smaller fragments without spin. Its barriers differed from our DFT code's by a mean 0.004 eV (0.6% of their mean size), and by at most 0.03."], "outcome": "The top is a saddle that was converged on DFT's forces, with a negative curvature along its mode. DFT relaxations from its two sides gave the structures before and after it. Those could stop at 0.05 eV/Å, so either may be a shelf and no true minimum.", "top_above_the_reactants_eV": {"rev-vdW-DF2": 0.1, "r²SCAN+rVV10": 0.04, "optB88-vdW": 0.12, "RPBE": 0.32, "range": "0.28 eV, 193% of their mean size (0.08 eV without RPBE)"}, "reaction_energy_eV": {"rev-vdW-DF2": -0.87, "r²SCAN+rVV10": -1.04, "optB88-vdW": -0.86, "RPBE": -1.0, "range": "0.18 eV, 19% of their mean size (0.18 eV without RPBE)", "signs": "agree"}, "rates": {"about": "By transition-state theory, at kT/h over the highest in free energy of the top and the two sides, with no tunnelling, diffusion or count of equivalent paths. Where two fragments meet, a constant is per site, and is to be multiplied by both coverages. The adsorbate's atoms vibrate harmonically on a rigid slab, with imaginary modes and those under 50 cm⁻¹ raised to that, which understates the entropy of what is loosely bound.", "°C": [200, 300, 400], "forward": {"rev-vdW-DF2_zero_point_change_to_the_top_eV": -0.02, "rev-vdW-DF2_prefactor_over_the_top_at_300_°C_per_s": "1.3e+12", "log10_rate_constant_per_s": {"rev-vdW-DF2": [11.3, 11.4, 11.5], "r²SCAN+rVV10": [11.9, 12.0, 12.0], "optB88-vdW": [11.0, 11.2, 11.4], "RPBE": [8.9, 9.4, 9.9], "range": [3.0, 2.6, 2.1], "range_without_RPBE": [0.9, 0.8, 0.6]}}, "backward": {"rev-vdW-DF2_zero_point_change_to_the_top_eV": 0.0, "rev-vdW-DF2_prefactor_over_the_top_at_300_°C_per_s": "1.2e+12", "log10_rate_constant_per_s": {"rev-vdW-DF2": [1.7, 3.6, 4.8], "r²SCAN+rVV10": [0.6, 2.6, 4.0], "optB88-vdW": [1.7, 3.5, 4.8], "RPBE": [-2.0, 0.5, 2.2], "range": [3.7, 3.1, 2.6], "range_without_RPBE": [1.1, 1.0, 0.8]}}}, "in_rev-vdW-DF2": {"apart": {"SiIOCH(CH2N(CH3)2)(CH3)*": "N to 1 Si; Si to 1 Ni and 3 Si", "dmap*": "O to 1 Si; N to 1 Si", "SiI*": "Si to 2 Ni and 3 Si"}, "along_the_path": {"before": {"eV_against_the_top_on_the_structures_mesh": -0.01, "parting_O19–Si20_Å": 1.97, "bonded": "N to 1 Si; O to 1 Si; Si to 2 Ni and 3 Si"}, "top": {"eV_against_the_top_on_the_structures_mesh": 0.0, "parting_O19–Si20_Å": 2.16, "bonded": "N to 1 Si; O to 1 Si; Si to 2 Ni and 3 Si"}, "after": {"eV_against_the_top_on_the_structures_mesh": -0.04, "parting_O19–Si20_Å": 2.72, "bonded": "N to 1 Si; O to 1 Si; Si to 2 Ni and 3 Si"}}, "at_the_top": {"bonds_to_the_slab_Å": {"N10–Si(s)": [2.21], "O19–Si(s)": [1.73], "Si20–Si(s)": [2.36, 2.36, 2.76], "Si20–Ni(s)": [2.45, 2.49]}, "own_bonds_Å": {"C1–C5": 1.52, "C5–C7": 1.53, "C7–N10": 1.5, "N10–C11": 1.48, "N10–C15": 1.49, "C5–O19": 1.45, "O19–Si20": 2.16, "Si20–I21": 2.59}, "bader_charge_e": -0.76, "bader_charges_e": {"C1": 0.01, "C5": 0.45, "C7": 0.28, "N10": -1.03, "C11": 0.27, "C15": 0.27, "O19": -1.37, "Si20": 0.51, "I21": -0.46}, "work_function_eV": {"clean": 4.92, "with_it": 3.83}, "d_band_centre_of_the_bonded_atoms_when_clean_eV": -2.1, "largest_move_of_a_slab_atom_Å": 0.27, "wavenumbers_cm-1": "25i 29 72 76 89 108 134 153 185 210 227 249 257 287 297 312 325 336 351 442 447 466 494 617 765 829 889 894 956 990 1033 1055 1069 1141 1153 1164 1205 1297 1325 1346 1352 1372 1380 1400 1411 1418 1423 1430 1440 1446 1463 2896 2916 2917 2921 2934 2972 2995 3004 3016 3017 3027 3073", "structure_Å": "C1 0.00 0.00 3.02; H2 0.67 0.87 3.07; H3 0.05 -0.53 3.99; H4 0.37 -0.67 2.23; C5 -1.42 0.48 2.77; H6 -1.66 1.23 3.54; C7 -2.59 -0.51 2.92; H8 -3.50 0.04 2.64; H9 -2.67 -0.72 4.00; N10 -2.64 -1.83 2.22; C11 -1.61 -2.76 2.75; H12 -1.82 -3.77 2.37; H13 -1.65 -2.76 3.85; H14 -0.62 -2.47 2.40; C15 -3.98 -2.41 2.52; H16 -4.09 -2.53 3.61; H17 -4.06 -3.39 2.03; H18 -4.77 -1.75 2.14; O19 -1.50 1.23 1.53; Si20 -3.24 2.10 0.60; I21 -3.58 3.27 2.88; Si(s) -2.48 -1.69 0.01; Si(s) -0.75 1.09 -0.03; Ni(s) -1.79 2.85 -1.23; Si(s) -3.87 3.92 -0.76; Si(s) -4.16 0.09 -0.23; Ni(s) -5.58 2.15 -0.27"}}, "run_times": ["a search for a fragment's poses with the learned potential PET-MAD (111 atoms): 900 s on 16 vCPUs (AMD EPYC).", "a search for a step's saddles with the learned potential PET-MAD (111 atoms): 1,018 s on 16 vCPUs (Intel Xeon).", "rev-vdW-DF2 search for a saddle and its ends in our DFT code, with the learned potential PET-MAD choosing the steps (111 atoms): 841 s on 16 vCPUs (AMD EPYC).", "rev-vdW-DF2 relaxation of a slab in our DFT code (90 atoms): 40 s on 16 vCPUs (AMD EPYC).", "rev-vdW-DF2 single point on a slab in our DFT code, with a search for lower electronic states, 3 runs (90 to 111 atoms): 27 to 286 s each on 16 vCPUs (AMD EPYC).", "r²SCAN+rVV10 single point on a slab in our DFT code, with a search for lower electronic states, 2 runs (90 to 111 atoms): 126 to 292 s each on 16 vCPUs (AMD EPYC, Intel Xeon).", "optB88-vdW single point on a slab in our DFT code, with a search for lower electronic states, 2 runs (90 to 111 atoms): 44 to 425 s each on 16 vCPUs (AMD EPYC, Intel Xeon).", "RPBE single point on a slab in our DFT code, with a search for lower electronic states, 2 runs (90 to 111 atoms): 29 to 60 s each on 16 vCPUs (AMD EPYC, Intel Xeon).", "searches for saddles and their ends with a learned potential, and not DFT (111 atoms): 19 s on one shared H100.", "rev-vdW-DF2 force constants of an adsorbate by finite differences in our DFT code, 4 runs (111 atoms): 653 to 1,736 s each on 16 vCPUs (Intel Xeon)."]}